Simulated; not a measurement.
{"formula": "Na2Si2S5", "space_group": "Cmcm", "property": "electronic permittivity and Born charges", "method": {"name": "HSE06 perturbation theory, with the ions held, on the structure from r²SCAN", "program": "dft", "known_error": "In our tests of HSE06 on 19 crystals without moments, the electronic permittivity was typically 2% from the measured one, and at worst 35% too low."}, "notes": ["The indices and the reflectance, at normal incidence, hold well below the gap and above the vibrations, and the polarisability is by Clausius and Mossotti's relation. A single permittivity is a mean over directions, and the single index and the reflectance follow from the mean electronic permittivity. The principal indices are listed lowest first, and the birefringence is their spread.", "Tensors have x along a and y in the plane of a and b, and a Born tensor is that of the atom at its site's listed position, with a row for each direction of the field. An element's sites are numbered in the structure's order.", "The structure's stability wasn't tested in HSE06.", "The remaining notes are on the crystal's structure and ground state.", "The gap in r²SCAN is typically 20 to 30% too narrow, by our tests."], "caution": "Some of these results are doubtful; see the notes after them.", "structure": {"cell": {"a": 12.756, "b": 12.696, "c": 10.43}, "sites": [["Na", "8e", 0.1515, 0, 0], ["Na", "8g", 0.1616, 0.2554, 0.25], ["Si", "8f", 0, 0.2534, 0.5842], ["Si", "8g", 0.1352, 0.5519, 0.25], ["S", "4c", 0, 0.4526, 0.25], ["S", "4c", 0, 0.8453, 0.25], ["S", "8f", 0, 0.1593, 0.0768], ["S", "8g", 0.2331, 0.9599, 0.25], ["S", "16h", 0.1396, 0.3494, 0.5819]], "relaxed_in": "r²SCAN", "starting_structure": "a measured one from the Crystallography Open Database"}, "values": {"electronic_permittivity": 3.67, "refractive_index": 1.92, "principal_refractive_indices": [1.91, 1.918, 1.918], "birefringence": 0.008, "reflectance_below_the_gap": 0.099, "electronic_polarisability_Å3_per_formula_unit": 23.7, "electronic_permittivity_tensor": [[3.68, 0, 0], [0, 3.65, 0], [0, 0, 3.68]], "born_charges_e": [{"site": "Na1", "mean": 1.26, "tensor": [[1.39, 0, 0], [0, 1.26, 0.21], [0, -0.14, 1.12]]}, {"site": "Na2", "mean": 1.3, "tensor": [[1.31, -0.31, 0], [-0.18, 1.27, 0], [0, 0, 1.3]]}, {"site": "Si1", "mean": 2.3, "tensor": [[1.99, 0, 0], [0, 2.31, 0.02], [0, 0.28, 2.59]]}, {"site": "Si2", "mean": 2.24, "tensor": [[2.27, -0.19, 0], [-0.22, 2.21, 0], [0, 0, 2.23]]}, {"site": "S1", "mean": -1.26, "tensor": [[-1.84, 0, 0], [0, -1.32, 0], [0, 0, -0.63]]}, {"site": "S2", "mean": -1.32, "tensor": [[-0.71, 0, 0], [0, -1.27, 0], [0, 0, -1.97]]}, {"site": "S3", "mean": -1.64, "tensor": [[-1.26, 0, 0], [0, -1.64, 0.39], [0, 0.62, -2.02]]}, {"site": "S4", "mean": -1.51, "tensor": [[-1.74, -0.47, 0], [-0.43, -1.53, 0], [0, 0, -1.27]]}, {"site": "S5", "mean": -1.32, "tensor": [[-1.35, -0.39, -0.04], [-0.42, -1.29, -0.35], [0.02, -0.41, -1.32]]}]}, "ground_state": {"method": "r²SCAN", "program": "dft", "energy_above_hull_meV_per_atom": 0, "magnetic_order": "none"}, "notes_on_the_results": {"notes": ["Those differ slightly, which adds to the error of any difference between the runs, and can by itself fail a check.", "The field's k-mesh was a little too coarse. So HSE06's response is corrected by two thirds of the change that r²SCAN shows from that mesh to a converged one, since HSE06's electronic permittivity changed by about that share in our tests. Uncorrected, the mean electronic permittivity is 3.61."]}, "run_times": {"this_property": ["HSE06 single point (36 atoms, 4 k-points): 18 s on 16 vCPUs (AMD EPYC).", "HSE06 DFPT permittivity and Born charges with their ground state (36 atoms, 4 k-points): 18 min on 32 vCPUs (AMD EPYC).", "r²SCAN DFPT permittivity and Born charges with their ground state (36 atoms, 4 k-points): 2.1 min on 16 vCPUs (AMD EPYC).", "r²SCAN DFPT permittivity and Born charges with their ground state (36 atoms, 16 k-points, further k-points of its own for the field's response): 59 s on 16 vCPUs (AMD EPYC).", "Together these used 10 vCPU-hours."]}}